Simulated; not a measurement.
{"formula": "CoMnWO6", "space_group": "P-31c", "property": "electric field gradients and quadrupole couplings", "method": {"name": "r²SCAN+U (U = 2.3 eV on Co, 1.7 eV on Mn and 3 eV on W)", "program": "dft", "known_error": "In our tests on 74 crystals, none a known magnet or with a U, 83 quadrupole couplings lay typically 10% from the measured ones, but small ones can be far off, and in four salts with nearly degenerate d orbitals Fe's Mössbauer splittings were mostly 1.6 to 3 times too large."}, "notes": ["The gradients are for atoms at rest. Vzz is the tensor's principal value of largest size. A coupling is the size of eQVzz/h, for the isotope's tabulated quadrupole moment Q (Stone, IAEA, INDC(NDS)-0833, 2021).", "Spin–orbit coupling is left out, which can move the gradients at and beside W. In our tests it moved some heavy elements' by next to nothing, and Bi's in Bi₂Se₃ by over half.", "We haven't compared a gradient at W with measurement, so the known error doesn't cover it.", "The gradients are those of the magnetic state, whose order, uneven filling of the orbitals or slight distortion can give a site a gradient or an asymmetry that the structure's symmetry forbids. Where it makes a site's atoms differ, the largest is given. An NQR line leaves out the hyperfine field of that order, which would split it.", "The remaining notes are on the crystal's structure and ground state.", "In our tests on oxides, the gap in r²SCAN with a U missed measured ones by 0.5 eV on average, and was about as often too wide as too narrow.", "r²SCAN+U can choose the wrong magnetic order, or give one to a crystal that really has none."], "caution": "The crystal's structure or ground state is in some doubt; see the notes after the results.", "structure": {"cell": {"a": 4.955, "c": 8.915}, "sites": [["Co", "2b", 0, 0, 0], ["Mn", "2c", "1/3", "2/3", 0.25], ["W", "2d", "2/3", "1/3", 0.25], ["O", "12i", 0.0028, 0.3563, 0.1338]], "relaxed_in": "r²SCAN+U (U = 2.3 eV on Co, 1.7 eV on Mn and 3 eV on W)", "starting_structure": "a calculated one from the Alexandria database"}, "values": {"sites": {"Co": {"Vzz_1e21_V_per_m2": 8.74, "asymmetry": 0.0, "Vzz_axis": "along c", "isotope": "59Co", "quadrupole_coupling_size_MHz": 88.7, "highest_NQR_line_MHz": 19.0}, "Mn": {"Vzz_1e21_V_per_m2": -0.45, "asymmetry": 0.0, "isotope": "55Mn", "quadrupole_coupling_size_MHz": 3.57, "highest_NQR_line_MHz": 1.07}, "W": {"Vzz_1e21_V_per_m2": 15.0, "asymmetry": 0.0}, "O": {"Vzz_1e21_V_per_m2": 5.67, "asymmetry": 0.8, "isotope": "17O", "quadrupole_coupling_size_MHz": 3.51, "highest_NQR_line_MHz": 0.96}}}, "ground_state": {"method": "r²SCAN+U", "program": "dft", "energy_above_hull_meV_per_atom": 59, "magnetic_order": "ferrimagnetic"}, "notes_on_the_results": {"notes": ["By Löwdin's projections, Co's d orbitals hold 7.17 electrons, and dxy + dx²−y² − (dxz + dyz)/2 − dz² is +0.32, with z along the axis of Vzz. These counts move charge from anions to cations, so they compare only between sites with like neighbours, and to about 0.03 electron. A positive imbalance makes Vzz more positive, but uneven p orbitals, which aren't counted, often outweigh it.", "The remaining notes are on the crystal's structure and ground state.", "The electrons with a U may settle in several states, and this is the lowest that a search found in this cell."]}, "run_times": {"this_property": ["r²SCAN+U single point with electric field gradients (18 atoms, 320 k-points, spin-polarised): 19 s on 16 vCPUs (AMD EPYC).", "r²SCAN+U single point (18 atoms, 320 k-points, spin-polarised): 22 s on 16 vCPUs (AMD EPYC).", "Together these used 11 vCPU-minutes."]}}